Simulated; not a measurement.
{"formula": "RbLiZnH4", "space_group": "P2_1/m", "property": "electric field gradients and quadrupole couplings", "method": {"name": "r²SCAN", "program": "dft", "known_error": "In our tests on 74 crystals, 83 quadrupole couplings of various elements lay typically 10% from the measured ones, and within 25% four times in five, though small ones can be far off."}, "notes": ["The gradients are for atoms at rest. Vzz is the tensor's principal value of largest size. A coupling is the size of eQVzz/h, for the isotope's tabulated quadrupole moment Q (Stone, IAEA, INDC(NDS)-0833, 2021). A site's number counts its element's sites in the structure's order.", "Our tests had no ²H.", "The remaining notes are on the crystal's structure and ground state.", "The gap in r²SCAN is typically 20 to 30% too narrow, by our tests."], "caution": "Some of these results are doubtful; see the notes after them.", "values": {"sites": {"Rb": {"Vzz_1e21_V_per_m2": 2.37, "asymmetry": 0.78, "isotope": "87Rb", "quadrupole_coupling_size_MHz": 7.65, "highest_NQR_line_MHz": 4.19}, "Li": {"Vzz_1e21_V_per_m2": -0.054, "asymmetry": 0.95, "isotope": "7Li", "quadrupole_coupling_size_MHz": 0.052, "highest_NQR_line_MHz": 0.03}, "Zn": {"Vzz_1e21_V_per_m2": -3.1, "asymmetry": 0.98, "isotope": "67Zn", "quadrupole_coupling_size_MHz": 9.15, "highest_NQR_line_MHz": 2.43}, "H1": {"Vzz_1e21_V_per_m2": 0.91, "asymmetry": 0.3, "isotope": "2H", "quadrupole_coupling_size_MHz": 0.063, "highest_NQR_line_MHz": 0.052}, "H2": {"Vzz_1e21_V_per_m2": 0.79, "asymmetry": 0.08, "isotope": "2H", "quadrupole_coupling_size_MHz": 0.054, "highest_NQR_line_MHz": 0.042}, "H3": {"Vzz_1e21_V_per_m2": 0.64, "asymmetry": 0.05, "isotope": "2H", "quadrupole_coupling_size_MHz": 0.044, "highest_NQR_line_MHz": 0.034}}}, "structure": {"cell": {"a": 4.838, "b": 5.635, "c": 7.549, "beta": 105.06}, "sites": [["Rb", "2e", 0.2327, 0.25, 0.1339], ["Li", "2e", 0.8488, 0.25, 0.5022], ["Zn", "2e", 0.371, 0.25, 0.6974], ["H", "2e", 0.4779, 0.25, 0.5128], ["H", "2e", 0.6208, 0.25, 0.8866], ["H", "4f", 0.1524, 0.0186, 0.6849]], "relaxed_in": "r²SCAN", "starting_structure": "a calculated one from the Alexandria database"}, "ground_state": {"method": "r²SCAN", "program": "dft", "energy_above_hull_meV_per_atom": 17, "magnetic_order": "none"}, "notes_on_the_results": {"notes": ["Where the asymmetry is near 1, Vzz's sign and axis say little."]}, "run_times": {"this_property": ["r²SCAN single point with electric field gradients (14 atoms, 200 k-points): 9 s on 4 vCPUs (AMD EPYC)."]}}